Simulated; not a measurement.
{"material": "amorphous Hf₈₃Si₁₇ oxide", "family": "amorphous high-κ oxides", "design": {"base": "Hf", "second": "Si", "second_percent": 17, "third": null, "third_percent": 0, "fourth": null, "fourth_percent": 0, "nitrogen": 0}, "nominal_atomic_percent": {"Hf": 27.67, "O": 66.67, "Si": 5.67}, "method": "One cell of this glass, which learned potentials quenched from the melt and DFT then relaxed. One cell's values scatter about the glass's. Springs kept the hot anions from pairing. So fast a quench leaves more disorder than a real glass has, and the composition may really crystallise or unmix. VASP then calculated the cells in r²SCAN+rVV10 at one k-point, without spin. A cell counts as relaxed if no force is over 0.15 eV/Å. A learned potential proposes how the ions follow a strain or a field, and directions in which it slides are pinned. That can leave one cell's modulus a fifth too high. The moduli are Voigt's averages, an upper bound. Neighbours are counted within 1.32 times the cation's usual distance to its three nearest anions, and their means are over the cations. The mean bond length averages each kind of bond's median. The formation energy is from the elements' crystals and molecules, whose runs had their own cutoff and k-meshes, with no correction. The electrons' responses are plain r²SCAN's. The spectrum is of independent electrons on a finer mesh, with the empty bands raised by HSE06's shift. Tauc's line is fitted where α is 30,000 to 200,000 per cm, and no gap is given where it ends well below the cells' lowest transitions. The index is at 633 nm, from ε∞ in a finite field, with that spectrum's dispersion.", "check_against_measurements": {"summary": "Against measurements on dense films and bulk glasses of oxides and oxynitrides, this method's mean error, and its root-mean-square error in a change, were: density 1% low and 5% (45 cases); Young's modulus 18% low and 21% (29 cases); index 1% high and 3% (34 cases); dielectric constant κ 3% low and 37% (76 cases); Tauc gap 13% low and 23% (31 cases, and 1 with no value). Over amorphous materials of all sorts, they were 1% high and 2% for 50 bond lengths, and 1% high and 13% for 53 coordination numbers. No formation energy or thermal conductivity was compared.", "properties": {"density": {"bar": "met", "least_change_taken_as_resolved": "12%"}, "Young's modulus": {"bar": "missed, with an error in a change of 21% (23% among films), against a bar of 11% and 64% for predicting no change", "least_change_taken_as_resolved": "26%"}, "refractive index": {"bar": "missed, with an error in a change of 4.1% among films, against a bar of 3.5% and 19% for predicting no change", "least_change_taken_as_resolved": "7%"}, "dielectric constant κ": {"bar": "missed, with an error in a change of 37% (45% among films), against a bar of 15% and 90% for predicting no change", "least_change_taken_as_resolved": "57%"}, "Tauc gap": {"bar": "missed, with an error in a change of 23%, against a bar of 9% and 39% for predicting no change", "least_change_taken_as_resolved": "26%"}, "mean bond length": {"bar": "missed, with an error in a change of 2.7% among films, against a bar of 2% and 22% for predicting no change", "least_change_taken_as_resolved": "4%"}, "mean coordination number": {"bar": "missed, with an error in a change of 13% (15% among films), against a bar of 10% and 69% for predicting no change", "least_change_taken_as_resolved": "17%"}}}, "atoms_in_the_cell": {"Hf": 28, "O": 68, "Si": 6}, "density_g_per_cm3": 8.473, "youngs_modulus_gpa": 138.001, "mean_coordination": 6.059, "mean_bond_length_angstrom": 2.061, "formation_energy_ev_per_atom": -3.561, "static_dielectric_constant": 17.013, "refractive_index": 2.027, "tauc_gap_ev": 5.308, "bulk_modulus_gpa": 124.475, "shear_modulus_gpa": 52.463, "electronic_dielectric_constant": 3.998, "hse06_gap_between_levels_at_gamma_ev": 5.428, "failures": [], "structure_from_the_learned_potential": {"cubic_cell_side_angstrom": 10.735, "positions_angstrom": {"Hf": [[4.923, 3.956, 9.578], [2.248, 6.264, 8.688], [4.992, 8.935, 9.551], [0.362, 9.018, 7.379], [7.285, 4.897, 6.797], [1.344, 10.39, 3.908], [7.842, 3.349, 0.453], [7.423, 8.911, 1.163], [6.695, 7.287, 4.558], [9.738, 6.539, 9.321], [9.39, 1.322, 6.473], [8.363, 3.574, 4.008], [4.736, 6.523, 7.207], [7.723, 8.985, 7.009], [3.944, 9.327, 5.838], [1.772, 2.297, 5.617], [10.446, 4.382, 6.946], [8.938, 0.528, 2.409], [6.714, 0.9, 8.639], [2.954, 4.183, 2.243], [5.588, 1.03, 1.666], [1.019, 5.205, 4.343], [10.443, 7.858, 1.477], [2.641, 0.317, 8.785], [10.613, 4.291, 0.814], [10.133, 0.605, 10.14], [5.511, 6.316, 1.19], [6.542, 0.553, 4.664]], "O": [[9.445, 10.066, 6.71], [4.029, 2.852, 5.506], [8.52, 3.298, 6.447], [1.754, 3.503, 0.528], [0.439, 9.543, 0.459], [9.183, 9.144, 2.431], [0.205, 2.469, 7.216], [2.718, 0.488, 4.938], [7.632, 5.341, 4.689], [4.774, 4.341, 3.247], [4.325, 7.616, 2.138], [6.385, 2.209, 10.242], [10.558, 6.969, 3.388], [8.612, 7.977, 5.074], [7.029, 10.384, 2.734], [6.973, 9.621, 8.806], [6.214, 7.657, 10.689], [8.518, 1.368, 4.366], [0.227, 6.245, 0.311], [9.807, 2.294, 0.464], [3.729, 2.242, 1.456], [3.56, 2.324, 9.659], [10.197, 3.919, 4.69], [5.01, 0.933, 3.479], [0.926, 4.825, 2.374], [7.336, 2.101, 2.052], [9.028, 4.702, 10.269], [0.29, 0.961, 5.246], [5.526, 2.49, 7.757], [6.458, 2.881, 4.736], [4.674, 0.124, 8.826], [8.797, 1.252, 8.74], [3.944, 5.048, 0.576], [8.889, 7.742, 0.175], [8.938, 4.134, 2.141], [0.53, 5.099, 8.666], [2.759, 6.891, 6.927], [10.696, 6.372, 5.803], [9.249, 8.059, 8.005], [6.106, 5.127, 8.401], [4.936, 0.445, 6.126], [2.706, 6.1, 3.476], [2.784, 8.72, 4.144], [6.895, 7.27, 2.498], [8.904, 5.493, 7.75], [5.735, 10.102, 0.541], [3.012, 9.524, 10.327], [2.456, 9.644, 7.228], [5.32, 4.986, 5.842], [0.386, 8.862, 5.187], [8.558, 10.626, 0.439], [6.379, 4.664, 0.385], [1.863, 8.062, 1.767], [0.55, 10.608, 8.577], [4.008, 7.16, 9.302], [1.598, 4.354, 6.105], [4.987, 8.592, 7.471], [2.9, 1.701, 7.297], [6.879, 6.992, 6.703], [4.772, 7.457, 5.193], [3.609, 4.789, 8.349], [7.349, 0.611, 6.691], [2.115, 3.299, 3.856], [1.599, 1.043, 10.516], [6.492, 9.312, 5.189], [0.79, 7.699, 8.861], [0.081, 0.639, 2.683], [2.481, 10.484, 2.108]], "Si": [[10.145, 7.589, 4.841], [4.431, 1.859, 6.746], [5.116, 3.814, 4.729], [2.035, 9.562, 0.902], [2.643, 2.205, 0.225], [2.981, 7.614, 2.975]]}}, "structure_relaxed_by_dft": {"cubic_cell_side_angstrom": 10.702, "positions_angstrom": {"Hf": [[4.908, 3.926, 9.563], [2.233, 6.22, 8.773], [4.98, 8.895, 9.526], [0.382, 8.973, 7.327], [7.268, 4.879, 6.787], [1.363, 10.374, 3.882], [7.843, 3.336, 0.456], [7.401, 8.886, 1.165], [6.648, 7.226, 4.553], [9.687, 6.547, 9.298], [9.367, 1.302, 6.462], [8.343, 3.546, 3.979], [4.678, 6.462, 7.196], [7.695, 8.958, 6.973], [3.993, 9.293, 5.81], [1.76, 2.301, 5.595], [10.424, 4.358, 6.963], [8.924, 0.503, 2.436], [6.68, 0.878, 8.618], [2.932, 4.182, 2.221], [5.589, 1.039, 1.649], [0.996, 5.188, 4.33], [10.424, 7.835, 1.482], [2.624, 0.307, 8.732], [10.598, 4.305, 0.765], [10.111, 0.601, 10.106], [5.504, 6.294, 1.173], [6.516, 0.556, 4.647]], "O": [[9.425, 10.013, 6.654], [4.009, 2.873, 5.487], [8.5, 3.279, 6.439], [1.756, 3.484, 0.512], [0.436, 9.513, 0.448], [9.166, 9.119, 2.448], [0.216, 2.443, 7.205], [2.722, 0.531, 4.897], [7.616, 5.311, 4.666], [4.776, 4.356, 3.216], [4.32, 7.601, 2.121], [6.357, 2.17, 10.247], [10.496, 6.917, 3.37], [8.55, 7.97, 5.042], [6.992, 10.344, 2.732], [6.95, 9.571, 8.78], [6.224, 7.632, 10.649], [8.495, 1.357, 4.368], [0.279, 6.262, 0.291], [9.794, 2.341, 0.371], [3.732, 2.24, 1.445], [3.556, 2.293, 9.624], [10.169, 3.882, 4.676], [4.999, 0.984, 3.466], [0.92, 4.809, 2.347], [7.347, 2.101, 2.072], [8.959, 4.756, 10.252], [0.291, 0.948, 5.22], [5.521, 2.495, 7.74], [6.442, 2.87, 4.731], [4.66, 0.112, 8.776], [8.763, 1.227, 8.696], [3.908, 5.048, 0.558], [8.871, 7.733, 0.182], [8.929, 4.125, 2.118], [0.518, 5.032, 8.713], [2.71, 6.85, 6.989], [10.63, 6.356, 5.795], [9.208, 8.047, 7.978], [6.08, 5.101, 8.389], [4.924, 0.47, 6.107], [2.688, 6.086, 3.466], [2.801, 8.721, 4.135], [6.874, 7.23, 2.488], [8.88, 5.489, 7.729], [5.723, 10.07, 0.529], [3.0, 9.483, 10.277], [2.452, 9.63, 7.173], [5.318, 4.979, 5.814], [0.385, 8.826, 5.132], [8.534, 10.613, 0.457], [6.337, 4.618, 0.402], [1.856, 8.063, 1.788], [0.535, 10.563, 8.534], [4.003, 7.116, 9.337], [1.585, 4.355, 6.101], [4.945, 8.534, 7.464], [2.887, 1.712, 7.275], [6.843, 6.964, 6.679], [4.72, 7.398, 5.18], [3.589, 4.758, 8.332], [7.322, 0.573, 6.668], [2.111, 3.315, 3.847], [1.586, 1.027, 10.473], [6.378, 9.269, 5.174], [0.774, 7.659, 8.813], [0.107, 0.675, 2.641], [2.506, 10.478, 2.08]], "Si": [[10.086, 7.563, 4.815], [4.413, 1.88, 6.726], [5.104, 3.811, 4.697], [2.031, 9.547, 0.889], [2.637, 2.18, 0.224], [2.987, 7.598, 2.978]]}}, "run_times": ["melt and quench on the learned potential PET-MAD-S 1.6 (with VASP's single points, to correct its pressure), 6 runs (99 to 102 atoms): 6,690 to 7,030 s each on 4 vCPUs (AMD EPYC).", "r²SCAN+rVV10 relaxation in VASP, 6 runs (99 to 102 atoms): 261 to 486 s each on 16 vCPUs (AMD EPYC, Intel Xeon).", "r²SCAN response to a field in VASP, 4 runs (99 to 102 atoms): 1,370 to 1,808 s each on 16 vCPUs (AMD EPYC).", "r²SCAN+rVV10 force constants in VASP, 4 runs (99 to 102 atoms): 556 to 794 s each on 16 vCPUs (AMD EPYC, Intel Xeon).", "r²SCAN+rVV10 elastic constants in VASP, 6 runs (99 to 102 atoms): 834 to 1,689 s each on 16 vCPUs (AMD EPYC, Intel Xeon).", "HSE06 levels in VASP, 4 runs (99 to 102 atoms): 196 to 325 s each on 16 vCPUs (AMD EPYC, Intel Xeon).", "r²SCAN optical spectrum in VASP, 4 runs (99 to 102 atoms): 475 to 932 s each on 16 vCPUs (AMD EPYC, Intel Xeon)."]}